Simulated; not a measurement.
{"formula": "EuWO4", "space_group": "I4_1/a", "property": "relaxed structure and ground state", "method": {"name": "revPBE", "program": "dft", "in_general": "The crystal is relaxed with density functional theory in a plane-wave PAW code, using revPBE, a GGA functional, with spin. DFT starts from a learned potential's guess (PET-MAD or PET-OMat) where that lies near the starting structure, and from the starting structure too where the guess goes far. A few collinear magnetic orders are tried wherever a moment survives, and the relaxation keeps the starting symmetry unless such an order lowers it. All this is at 0 K, for perfectly ordered crystals, without zero-point energy, spin–orbit coupling, a Hubbard U or long-range dispersion forces."}, "notes": ["Eu's 4f electrons are in the valence. Functionals often place such levels poorly, and we haven't tested revPBE on them."], "structure": {"origin_choice": 2, "cell": {"a": 5.494, "c": 12.143}, "sites": [["Eu", "4a", 0, 0.25, 0.125], ["W", "4b", 0, 0.25, 0.625], ["O", "16f", 0.1381, 0.0106, 0.7062]], "relaxed_in": "revPBE", "starting_structure": "a calculated one from the Open Quantum Materials Database", "before_relaxation": {"space_group": "I4_1/a", "origin_choice": 2, "cell": {"a": 5.283, "c": 11.446}, "sites": [["Eu", "4a", 0, 0.25, 0.125], ["W", "4b", 0, 0.25, 0.625], ["O", "16f", 0.154, 0.0097, 0.7117]]}}, "values": {"volume_Å3_per_atom": 15.27, "density_g_per_cm3": 7.25, "formation_energy_eV_per_atom": -2.515, "band_gap_eV": 0.26, "least_direct_gap_eV": 0.26, "magnetic_order": "ferromagnetic", "net_spin_moment_μB_per_formula_unit": 7.0, "largest_atomic_spin_moment_μB": 6.69}, "notes_on_the_results": {"notes": ["Relaxed EuWO₄: space group I4_1/a, 12 atoms in the primitive cell, 15.27 Å³ per atom, 7.25 g/cm³", "Neighbours: Eu has 8 O (4 at 2.61 and 4 at 2.64 Å) [EuO₈ triangular dodecahedron]. W has 4 O at 1.81 Å [WO₄ tetrahedron, angles 107 to 114°]. O has 1 W at 1.81 Å and 2 Eu at 2.61 and 2.64 Å. The shortest Eu–W distance is 3.88 Å.", "Formation energy: −2.515 eV per atom, from bcc Eu (space group Im-3m, antiferromagnetic in revPBE), bcc W (space group Im-3m) and O₂ molecules.", "Magnetism: ferromagnetic, with a net moment of 7.00 μB per formula unit (μ₀M = 0.890 T). The moments within atomic spheres, whose radii are about 0.4 of each atom's shortest bond and so grow with it, are Eu 6.69, W 0.05 μB.", "This is the lowest state found from six collinear starts. On the structure relaxed from parallel spins, rougher runs with fewer k-points give the states these energies in meV per Eu, by the share of Eu–Eu pairs that are opposed: parallel, 0; half at 4.09 Å and none at 5.49 Å, +2.0; 1/4 at 4.09 Å and half at 5.49 Å, +2.3; half at 4.09 Å and all at 5.49 Å, +2.4; all at 4.09 Å and none at 5.49 Å, +2.9. With the full k-points, and relaxed only where that promised a gain, the best other state lies 2.0 meV per Eu higher. The list leaves out further states, from +2.6 up.", "Band gap (revPBE): 0.26 eV, direct, at Γ. Both edges belong to the majority spin. The valence bands are as high at the zone-boundary point k = (0.5, 0.5, 0), to within 0.01 eV. Here k is in the reciprocal axes of the conventional cell."]}, "run_times": {"this_calculation": ["The learned potential PET-OMat, first guess at the structure, which DFT may not use (12 atoms): 13 s on 4 vCPUs (AMD EPYC).", "revPBE single point, 8 runs (spin-polarised): from 8 s (12 atoms, 64 k-points, light settings) to 59 s (12 atoms, 256 k-points) on 4 vCPUs, summing to 3.3 min.", "revPBE single point, 4 runs (24 atoms, spin-polarised): from 5 s (36 k-points, light settings) to 21 s (100 k-points) on 16 vCPUs (AMD EPYC), summing to 45 s.", "revPBE relaxation (12 atoms, 128 k-points, spin-polarised, 7 steps): 39 s on 16 vCPUs (Intel Xeon).", "revPBE single point with band energies (12 atoms, 200 k-points, bands at 98 k-points, spin-polarised): 12 s on 16 vCPUs (AMD EPYC).", "revPBE single point with band energies (12 atoms, 200 k-points, bands at 18 k-points, spin-polarised): 50 s on 4 vCPUs (Intel Xeon).", "Together these used 43 vCPU-minutes."]}}